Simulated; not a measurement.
{"formula": "Mn2HfS4", "space_group": "P4_122", "property": "band gap", "method": {"name": "HSE06, without phonons or spin–orbit coupling, but for the values that name the coupling", "program": "dft", "known_error": "In our tests on eight chalcogenides of divalent manganese, HSE06 missed the measured gap by 0.3 eV on average, and was about 1 eV too narrow in the one oxide."}, "notes": ["The least direct gap is taken within one spin.", "HSE06 can hold up moments and open a false gap in a compound that is really a metal, as many with one d electron or a mixed valence are.", "That is with the moments along c, and is only an estimate, since a magnet's band edges may be other states in the two methods.", "The remaining notes are on the crystal's structure and ground state.", "r²SCAN can choose the wrong magnetic order, or give one to a crystal that really has none."], "structure": {"cell": {"a": 7.448, "c": 10.478}, "sites": [["Mn", "4a", 0, 0.2459, 0], ["Mn", "4c", 0.2496, 0.2496, 0.375], ["Hf", "4b", 0.5, 0.2361, 0], ["S", "8d", 0.0125, 0.2509, 0.7547], ["S", "8d", 0.2551, 0.4858, 0.9926]], "relaxed_in": "r²SCAN", "starting_structure": "a calculated one from the Alexandria database"}, "values": {"band_gap_eV": 1.39, "gap_type": "between opposite spins", "valence_top_at": "Γ", "conduction_bottom_at": "Γ", "least_direct_gap_eV": 1.7, "least_direct_gap_at": "Γ", "band_gap_with_spin_orbit_eV": 1.39}, "ground_state": {"method": "r²SCAN", "program": "dft", "energy_above_hull_meV_per_atom": 20, "band_gap_eV": 0.54, "band_gap_with_spin_orbit_eV": 0.54, "magnetic_order": "ferrimagnetic"}, "notes_on_the_results": {"notes": ["The valence top is in the spin of the positive moments, and the conduction bottom in the other.", "Spin–orbit coupling doesn't change the gap in r²SCAN on this structure, and so is taken not to change HSE06's."]}, "run_times": {"this_property": ["HSE06 single point with band energies (28 atoms, 18 k-points, bands at 4 k-points, spin-polarised): 69 s on 32 vCPUs (AMD EPYC)."]}}